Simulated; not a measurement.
{"formula": "Cs5P5Se12", "space_group": "P-4", "property": "the band gap as a Kohn–Sham gap plus an explicit derivative discontinuity", "method": {"name": "the GLLB-SC potential, starting from the crystal as relaxed in r²SCAN+rVV10", "program": "GPAW 26.7.0", "run_in": "GLLB-SC", "in_general": "Kuisma and colleagues' potential (2010) models exact exchange, and jumps when an electron is added. It runs self-consistently on the ground state's structure, in any antiferromagnetic order, without spin–orbit coupling. Against measured gaps (Tran and Blaha's list, 2017), at measured cells, ours err by 0.35 eV without bias for 29 common s–p semiconductors. They average 0.8 eV too high for 19 wide-gap insulators, and 0.9 too low for four copper(I) compounds. GPAW gives the levels and the discontinuity, and our own scripts find the band edges. Any check in JDFTx uses pseudopotentials from an atomic solver of our own, since it can't read GPAW's files."}, "structure": {"cell": {"a": 13.877, "c": 7.524}, "sites": [["Cs", "2e", 0, 0, 0.2478], ["Cs", "4h", 0.0334, 0.3239, 0.2541], ["Cs", "4h", 0.3141, 0.3455, 0.7299], ["P", "2g", 0, 0.5, 0.7555], ["P", "4h", 0.1132, 0.7444, 0.7469], ["P", "4h", 0.2016, 0.6066, 0.7328], ["Se", "4h", 0.0352, 0.314, 0.7487], ["Se", "4h", 0.1301, 0.5209, 0.9577], ["Se", "4h", 0.1487, 0.8231, 0.5071], ["Se", "4h", 0.151, 0.816, 0.9925], ["Se", "4h", 0.1629, 0.5335, 0.4888], ["Se", "4h", 0.3508, 0.6292, 0.782]], "relaxed_in": "r²SCAN+rVV10", "starting_structure": "a measured one from the Crystallography Open Database"}, "values": {"band_gap_in_GLLB-SC_in_eV": 2.61, "excess_of_the_least_direct_gap_over_the_band_gap_in_GLLB-SC_in_eV": 0.21}, "notes_on_the_results": {"notes": ["Band gap in GLLB-SC, by GPAW, on the structure that r²SCAN+rVV10 gave: 2.61 eV, indirect, from Γ to M. The least direct gap is 2.82 eV, at a point near k = (0.44, 0.44, 0). Here k is in the reciprocal axes of the conventional cell.", "The Kohn–Sham levels lie 1.82 eV apart, and the derivative discontinuity raises the empty ones by 0.79 eV.", "Band gap in r²SCAN+rVV10 itself, by our DFT code in the ground state: 1.72 eV, indirect, from Γ to M."]}, "run_times": {"this_calculation": ["GPAW, GLLB-SC ground state and band-edge search (44 atoms, 8 k-points): 3.7 h on 16 vCPUs (AMD EPYC)."]}}